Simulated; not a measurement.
{"formula": "La4MnOS6", "space_group": "P6_3mc", "property": "magnetocrystalline anisotropy and orbital moments", "method": {"name": "r²SCAN with spin–orbit coupling, in the projected form, by second variation", "program": "dft", "known_error": "On insulators with first-row d³ or high-spin d⁵ ions in our tests, it missed the measured anisotropy by up to 0.35 meV per magnetic atom. On eight of those in the DFT code, second variation missed by up to 0.13 meV, which was half of that crystal's measured value, and gave the wrong sign for one with a tiny anisotropy. r²SCAN has no unique form for spins that can tilt. On 60 random magnets with small cells, in the DFT code but with older PAW data and coarser k-meshes, the spin–orbit part in its multicollinear form, which we trust less, differed from the projected form's by a median of 21%, and had the other sign for 6. In the projected form, second variation came within 10% of self-consistent runs for 56 of the 58 of those that had both."}, "notes": ["The anisotropy is for 0 K, and includes the dipolar energy. We haven't tested the orbital moments against measurements.", "The remaining notes are on the crystal's structure and ground state.", "r²SCAN can choose the wrong magnetic order, or give one to a crystal that really has none."], "caution": "Some of these results are doubtful; see the notes after them.", "values": {"anisotropy_constant_MJ_per_m3": -0.014, "anisotropy_energy_meV_per_magnetic_atom": -0.024, "easy_plane_at_right_angles_to": "c", "direction_is_clear_of_the_known_error": false, "orbital_moments_μB": {"spins along c": {"Mn": 0.007}, "spins along a": {"Mn": 0.006}}}, "structure": {"cell": {"a": 9.518, "c": 6.855}, "sites": [["La", "2b", "1/3", "2/3", 0], ["La", "6c", 0.1976, 0.8024, 0.4673], ["Mn", "2a", 0, 0, 0.28], ["O", "2b", "1/3", "2/3", 0.3459], ["S", "6c", 0.1231, 0.8769, 0.0681], ["S", "6c", 0.4694, 0.5306, 0.7454]], "relaxed_in": "r²SCAN", "starting_structure": "a measured one from the Crystallography Open Database"}, "ground_state": {"method": "r²SCAN", "program": "dft", "energy_above_hull_meV_per_atom": 15, "magnetic_order": "antiferromagnetic"}, "notes_on_the_results": {"notes": ["In the calculated order, spins are opposed in all of the Mn–Mn pairs at 3.43 Å. The real crystal's pattern can be another.", "Spin–orbit coupling is added to the collinear state by second variation. In r²SCAN the spin moments within atomic spheres are Mn ±4.26 μB. Without spin–orbit coupling, and on a rough k-mesh, the gap is about 2.1 eV.", "The spins come out lying in the plane at right angles to c. Along c they cost 0.0240 meV per magnetic atom more, so K = −0.0143 MJ/m³, to within about 0.0007 from the k-points and their smearing. K is less than semilocal functionals usually miss by in an insulator, so which direction is easier isn't settled.", "In meV per magnetic atom, the energy along a less that along c is made of +0.049 from spin–orbit coupling in second variation and −0.073 from the dipolar fields between the atoms (without a sample's shape). Half the change in each element's spin–orbit energy is La +0.022, Mn +0.021, O +0.000, S +0.006. That splits what two elements cause together equally between them, and would add up to the first part if second order were exact.", "Orbital moments are means over a site's atoms, projected on orthogonalised (Löwdin) atomic orbitals, in second variation, and positive where parallel to the atom's spin.", "The dipolar part is summed over the spin density of the run without spin–orbit coupling. It leaves out each atom's field on itself, taking an atom to be all the points that lie nearest to it. With touching spheres as the atoms, it would be −0.075 meV per magnetic atom, in place of −0.073.", "In its projected form, r²SCAN sees the spin density only along the direction that is being tested, so a tilt of the spins away from that direction has no exchange field.", "The finest k-mesh has 288 points, with a smearing of 0.05 eV. The directions are compared by their free energies at that smearing. The PAW data and the cutoff, of 594 eV, are the defaults of the DFT code.", "The remaining notes are on the crystal's structure and ground state.", "Without a U, the gap in r²SCAN of a compound with moments on an open d shell can be several times too narrow."]}, "run_times": {"this_property": ["r²SCAN single point (24 atoms, 36 k-points, spin-polarised): 54 s on 8 vCPUs (Intel Xeon).", "NumPy and SciPy, dipolar sum over the spin density: 27 s on 8 vCPUs (Intel Xeon).", "r²SCAN single point with force-theorem magnetic anisotropy, continued from the converged state (24 atoms, 36 k-points, 288-point k-mesh for the non-self-consistent bands, spin-polarised): 6.5 min on 8 vCPUs (Intel Xeon).", "Together these used 63 vCPU-minutes."]}}